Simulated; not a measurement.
{"formula": "Cs2SrV3F12", "space_group": "C2/m", "property": "refractive index and optical absorption", "method": {"name": "r²SCAN+U by independent particles, moved to HSE06's gap, without excitons, local fields, phonons or spin–orbit coupling", "program": "dft", "known_error": "We have no test on magnets, and in our tests on 54 other crystals with direct gaps over 1.2 eV, it missed the refractive index measured below the gap by 3% on average."}, "notes": ["HSE06 can hold up moments and open a false gap in a compound that is really a metal, as many with one d electron or a mixed valence are.", "The onsets share the error of HSE06's gap. In our tests on 44 magnetic insulators of 3d metals, HSE06 missed the measured gap, mostly an edge of absorption, by 0.7 eV on average, and was usually too wide.", "Coordinates of k are in the reciprocal axes of the conventional cell.", "The remaining notes are on the crystal's structure and ground state.", "In our tests on five chlorides and bromides, the gap in r²SCAN with a U was up to 1.5 eV too narrow. We have tested no fluoride, whose gap may be several eV too narrow.", "r²SCAN+U can choose the wrong magnetic order, or give one to a crystal that really has none.", "With a U, an order of the d orbitals can distort a crystal far more than it really does."], "caution": "Some of these results are doubtful; see the notes after them.", "structure": {"cell": {"a": 12.788, "b": 7.5, "c": 7.748, "beta": 126.12}, "sites": [["Cs", "4i", 0.3944, 0, 0.6382], ["Sr", "2a", 0, 0, 0], ["V", "2c", 0, 0, 0.5], ["V", "4e", 0.25, 0.25, 0], ["F", "4i", 0.1002, 0, 0.3725], ["F", "4i", 0.2426, 0, 0.0841], ["F", "8j", 0.1171, 0.2012, 0.7009], ["F", "8j", 0.1165, 0.288, 0.0375]], "relaxed_in": "r²SCAN+U (U = 1 eV on V)", "starting_structure": "a calculated one from the Alexandria database"}, "values": {"refractive_index_at_long_wavelengths": 1.93, "electronic_permittivity": 3.71, "refractive_index_at_589_nm": 1.34, "refractive_index_at_589_nm_by_polarisation": {"at 52° from c": 1.03, "along b": 1.37, "at 16° from a": 1.55}, "birefringence_at_long_wavelengths": 0.792, "birefringence_at_589_nm": 0.526, "abbe_number": null, "onset_of_direct_absorption_at_1_per_μm_eV": 1.03, "onset_above_band_gap_eV": 0.0, "onset_of_direct_absorption_at_10_per_μm_eV": 1.07, "direct_absorption_at_589_nm_per_μm": 0, "efficiency_of_an_ideal_solar_cell_0.5_μm_thick_by_direct_absorption_percent": 13.6}, "ground_state": {"method": "r²SCAN+U", "program": "dft", "energy_above_hull_meV_per_atom": 11, "magnetic_order": "ferromagnetic", "kind_of_order_is_decided_in_this_method": false}, "notes_on_the_results": {"notes": ["Every transition is moved up by 0.72 eV, which makes the least direct gap 1.03 eV, as in HSE06. That is also its band gap.", "The transition across r²SCAN+U's least direct gap, at the zone-boundary point k = (1, 0, 0), is weak: its Kane energy 2|p|²/m is 0.02 eV, as a mean over polarisations. No transition at that point up to 3.0 eV higher has a mean Kane energy of 1 eV. But absorption is strong just above that gap, so the transition across the least direct gap doesn't describe the edge.", "Some polarisation reaches 1 per μm at 1.03 eV, but from 1.77 to 3.26 eV none does, and only at 6.00 eV do they all. The first polarisation lies along b and the last at 14° from a, 90° apart. In between, the strongest absorption falls back to 0.00 per μm, at 1.80 eV.", "Up to 8 eV, the mean ε₂, smoothed by 0.1 eV, has peaks of 8.2 at 1.1 eV, 0.34 at 3.8 eV and 0.62 at 6.5 eV.", "The mean index rises by 0.1942 from 656 to 486 nm, for an Abbe number of 1.7, which doesn't count, since the crystal absorbs at or near those wavelengths.", "Sunlight (AM1.5G) offers 46.6 mA/cm² above the band gap of 1.03 eV, of which a film 500 nm thick on a mirror, with no reflection at its front, absorbs 20.5. With only the radiative loss of a perfect absorber with that gap, a film's efficiency would be 13.6%. That is as uncertain as the absorption near the edge.", "The shift exceeds the gap that it corrects, so the strength of the absorption near the edge is uncertain. Where that absorption is strong, the index is uncertain too, even at long wavelengths. In a magnet one shift for all transitions is crude, and those within an ion's own shell, which colour many such crystals, are missing.", "A weaker band lies below the main absorption, and the onset at 1 per μm may be either's.", "The remaining notes are on the crystal's structure and ground state.", "The crystal's relaxation moved far from the starting structure.", "The crystal's relaxation began in space group R-3m with 18 atoms in the primitive cell, and didn't keep that symmetry.", "The magnetic order is undecided, since the lowest states are too close to rank with confidence."]}, "run_times": {"this_property": ["HSE06 single point with band energies (18 atoms, 3×3×3 k-mesh, bands at 6 k-points, spin-polarised): 72 s on 16 vCPUs (Intel Xeon).", "r²SCAN+U single point with independent-particle optics (18 atoms, 128 k-points, 160 bands, k·p interpolation between the k-points, spin-polarised): 92 s on 16 vCPUs (Intel Xeon).", "r²SCAN+U single point with independent-particle optics (18 atoms, 128 k-points, 1 k-point for the optics, 42 empty bands, spin-polarised): 1.7 min on 16 vCPUs (Intel Xeon).", "Together these used 71 vCPU-minutes."]}}